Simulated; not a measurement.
{"formula": "Mg3AgBi", "space_group": "P2_1/m", "property": "relaxed structure and formation energy", "method": {"name": "r²SCAN", "program": "our DFT code", "known_error": "On compounds other than oxides and halides in our tests, it missed measured formation enthalpies by 0.06 eV per atom and volumes by 1.6% on average. Its competing phases and elements may have used any of our builds. Put on one zero, their energies agreed within 0.13 meV per atom in nine of ten, but about one magnetic run in fifty ended in another state."}, "notes": ["A learned potential took the relaxation's first steps, and DFT finished it. No distortion of lower symmetry was looked for, except any that an order of spins or orbitals brings, so the crystal may be unstable against one.", "The values with spin–orbit coupling rest on a further run, with no atom moved. All the others leave it out. In our tests on six compounds, our DFT code and VASP differed by 0.01 eV per atom on average in the coupling's effect on the formation energy.", "The hull is built from a list of measured and predicted phases of these elements, in the same method. Most of those were relaxed by a learned potential and then loosely by DFT, which in a few left the potential's cell as it was.", "In our tests the cohesive energies of 22 transition metals missed by 0.4 eV per atom on average, and a compound carries its elements' errors in proportion.", "Without spin–orbit coupling, which lowers free atoms of Tl, Pb, Bi and Po, the cohesive energy is too high.", "The states at the Fermi level are averaged over about 0.1 eV.", "A label such as Mg1 counts that element's sites, in the structure's order.", "The formation energy is relative to hcp Mg, fcc Ag and rhombohedral Bi.", "Our list of phases has no other structure of this formula, so none was compared."], "values": {"formation_energy_eV_per_atom": -0.146, "energy_above_hull_meV_per_atom": 107, "cohesive_energy_eV_per_atom": 2.2, "band_gap_eV": 0.0, "states_at_fermi_level_per_eV_per_atom": 0.33, "unenhanced_sommerfeld_coefficient_mJ_per_K2_per_mol_of_atoms": 0.77, "density_g_per_cm3": 5.52, "volume_Å3_per_atom": 23.47, "magnetic_order": "none", "formation_energy_with_spin_orbit_eV_per_atom": -0.131, "band_gap_with_spin_orbit_eV": 0.0, "states_at_fermi_level_with_spin_orbit_per_eV_per_atom": 0.33, "dimensions_of_bonding": 3, "is_polar": false, "nearest_neighbours_Å": {"Mg–Ag": 2.67, "Mg–Bi": 3.02}, "neighbours": {"Mg1": "3 Ag (2 at 2.85 and 1 at 2.98 Å), 3 Bi (2 at 3.18 and 1 at 3.21 Å) and 6 Mg at 3.20 to 3.68 Å", "Mg2": "1 Ag at 2.67 Å, 3 Bi (2 at 3.02 and 1 at 3.19 Å) and 8 Mg at 3.19 to 3.51 Å [cuboctahedron]", "Mg3": "3 Ag (1 at 2.87 and 2 at 2.91 Å), 3 Bi (1 at 3.08 and 2 at 3.34 Å) and 4 Mg (1 at 3.20, 1 at 3.30 and 2 at 3.31 Å)", "Ag": "7 Mg at 2.67 to 2.98 Å and 2 Ag at 2.76 Å", "Bi": "9 Mg at 3.02 to 3.34 Å"}, "shortest_distances_of_other_pairs_Å": {"Ag–Bi": 3.57}, "lowest_mixture_of_other_formulas": [{"formula": "Mg3Bi2", "space_group": "Ia-3", "share_of_atoms": 0.5, "formation_energy_eV_per_atom": -0.324, "structure_is_from": "the Materials Project"}, {"formula": "Mg2Ag", "space_group": "Fd-3m", "share_of_atoms": 0.3, "formation_energy_eV_per_atom": -0.16, "structure_is_from": "Alexandria"}, {"formula": "MgAg", "space_group": "Pm-3m", "share_of_atoms": 0.2, "formation_energy_eV_per_atom": -0.211, "structure_is_from": "the Materials Project"}], "energy_above_that_mixture_meV_per_atom": 107}, "structure": {"cell": {"a": 7.396, "b": 4.482, "c": 7.53, "beta": 109.93}, "sites": [["Mg", "2e", 0.0085, 0.25, 0.1962], ["Mg", "2e", 0.3371, 0.25, 0.9522], ["Mg", "2e", 0.6723, 0.25, 0.3739], ["Ag", "2e", 0.0705, 0.25, 0.6082], ["Bi", "2e", 0.6804, 0.25, 0.7856]], "relaxed_in": "r²SCAN", "before_relaxation": {"source": "a calculated one from the Alexandria database", "space_group": "P2_1/m", "cell": {"a": 7.436, "b": 4.574, "c": 7.506, "beta": 109.32}, "sites": [["Mg", "2e", 0.0088, 0.25, 0.1937], ["Mg", "2e", 0.3349, 0.25, 0.9537], ["Mg", "2e", 0.6741, 0.25, 0.3682], ["Ag", "2e", 0.07, 0.25, 0.6095], ["Bi", "2e", 0.6777, 0.25, 0.7814]]}}, "notes_on_the_results": {"notes": ["No moments survive from a start with parallel spins."]}, "run_times": {"relaxation_and_ground_state": ["The learned potential PET-MAD, first guess at the structure, which DFT may not use (10 atoms): 12 s on 4 vCPUs (Intel Xeon).", "Our DFT code, r²SCAN single point, 2 runs (10 atoms): 23 s (50 k-points, spin-polarised) and 25 s (128 k-points, light settings) on 4 vCPUs (Intel Xeon).", "Our DFT code, r²SCAN single point, 2 runs (10 atoms): 12 s (384 k-points) and 17 s (128 k-points, spin-polarised, light settings) on 16 vCPUs (Intel Xeon).", "Our DFT code, r²SCAN relaxation (10 atoms, 168 k-points, 6 steps): 14 s on 16 vCPUs (Intel Xeon).", "Our DFT code, r²SCAN single point with band energies (10 atoms, 210 k-points, bands at 274 k-points): 17 s on 16 vCPUs (Intel Xeon).", "Our DFT code, r²SCAN single point with density of states (10 atoms, 80 k-points, 640-point k-mesh for the density of states): 12 s on 16 vCPUs (Intel Xeon).", "Our DFT code, r²SCAN+SOC single point with density of states (10 atoms, 80 k-points, 640-point k-mesh for the density of states): 49 s on 16 vCPUs (Intel Xeon).", "Together these used 36 vCPU-minutes."]}}